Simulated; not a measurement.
{"formula": "Ba3InRu2O9", "space_group": "P-3m1", "property": "plasma frequency and Fermi velocity", "method": {"name": "r²SCAN", "program": "The DFT code and BoltzTraP2 26.3.1", "known_error": "In our tests on 28 metals, its plasma frequencies missed the measured ones by 13% in the median and were mostly too high, most of all in the magnets Fe and FeSn, at 1.7 and 2.6 times the measured."}, "notes": ["BoltzTraP2 interpolated the bands from 449 irreducible k-points. The sums over the Fermi surface are at 300 K, without spin–orbit coupling. The plasma frequency is Drude's, unscreened. All electrons are taken to have one mean free path λ, which isn't calculated. Correlations that make electrons heavier are left out.", "These are the figures of the magnetic order that is given, and can change much with that order.", "The remaining notes are on the crystal's structure and ground state.", "Without a U, r²SCAN can turn an insulating oxide or halide with moments into a metal.", "r²SCAN can give a metal moments that are too large, or that the real one lacks, and can choose the wrong order."], "caution": "Some of these results are doubtful; see the notes after them.", "structure": {"cell": {"a": 5.76, "c": 7.071}, "sites": [["Ba", "1a", 0, 0, 0], ["Ba", "2d", "1/3", "2/3", 0.3323], ["In", "1b", 0, 0, 0.5], ["Ru", "2d", "1/3", "2/3", 0.8371], ["O", "3e", 0.5, 0, 0], ["O", "6i", 0.1737, 0.8263, 0.6772]], "relaxed_in": "r²SCAN", "starting_structure": "a calculated one from the Alexandria database"}, "values": {"plasma_frequency_eV": 1.65, "rms_fermi_velocity_1e5_m_per_s": 2.73, "resistivity_times_mean_free_path_1e-16_ohm_m2": 50.0, "lowest_plasma_frequency_eV": 0.04, "highest_plasma_frequency_eV": 2.02, "resistivity_times_mean_free_path_along_best_axis_1e-16_ohm_m2": 33.4, "resistivity_times_mean_free_path_along_worst_axis_1e-16_ohm_m2": null}, "ground_state": {"method": "r²SCAN", "program": "dft", "energy_above_hull_meV_per_atom": 18, "magnetic_order": "antiferromagnetic"}, "notes_on_the_results": {"notes": ["The plasma frequency is 2.02 eV in the ab plane and 0.04 along c, with a root mean square of 1.65. On their own k-mesh, these sums have 0.19 states per eV and atom at the Fermi level.", "The resistivity times λ is 33.4 × 10⁻¹⁶ Ω m² in the ab plane and 57000 along c, with a harmonic mean of 50.0. A product of over 999 isn't given as a value, since it is only rough, and the k-mesh's noise can make it far too low.", "A plasma frequency under 0.2 eV may be mostly the k-mesh's noise.", "The remaining notes are on the crystal's structure and ground state.", "The crystal lies 18 meV per atom above another structure of this formula, a measured one (COD 1528017) in space group P6_3/mmc.", "The ground state leaves out spin–orbit coupling, which is strong on Ru, and can change or remove the moments, and with them the order and any gap."]}, "run_times": {"this_property": ["r²SCAN single point with band energies, 7 runs (30 atoms, 288 k-points, spin-polarised): from 32 s (bands at 31 k-points) to 2.4 min (bands at 320 k-points) on 16 vCPUs (AMD EPYC), summing to 10 min.", "BoltzTraP2, band interpolation and Boltzmann transport, 4 runs (30 atoms, 8 bands): from 2 s (31 irreducible k-points) to 3 s (449 irreducible k-points) on 4 vCPUs (AMD EPYC), summing to 11 s.", "Together these used 2.8 vCPU-hours."]}}